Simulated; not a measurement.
{"formula": "Nb4V2Ga3N3", "space_group": "C2/c", "property": "relaxed structure and formation energy", "method": {"name": "r²SCAN", "program": "dft", "known_error": "On magnetic metals in our tests, it missed measured formation enthalpies by 0.08 eV per atom and volumes by 2% on average. Its competing phases and elements may have used any of our builds. Put on one zero, their energies agreed within 0.13 meV per atom in nine of ten, but about one magnetic run in fifty ended in another state."}, "notes": ["A learned potential took the relaxation's first steps, and DFT finished it. No distortion of lower symmetry was looked for, except any that an order of spins or orbitals brings, so the crystal may be unstable against one.", "The hull is built from a list of measured and predicted phases of these elements, in the same method. Most of those were relaxed by a learned potential and then loosely by DFT, which in a few left the potential's cell as it was.", "In our tests the cohesive energies of 22 transition metals missed by 0.4 eV per atom on average, and a compound carries its elements' errors in proportion.", "The states at the Fermi level are averaged over about 0.1 eV.", "A label such as Nb1 counts that element's sites, in the structure's order.", "The formation energy is relative to bcc Nb, bcc V, α-Ga and N₂ molecules.", "Our list of phases has no other structure of this formula, so none was compared.", "r²SCAN can give a metal moments that are too large, or that the real one lacks, and can choose the wrong order."], "values": {"formation_energy_eV_per_atom": -0.794, "energy_above_hull_meV_per_atom": 99, "cohesive_energy_eV_per_atom": 5.62, "band_gap_eV": 0.0, "states_at_fermi_level_per_eV_per_atom": 0.42, "unenhanced_sommerfeld_coefficient_mJ_per_K2_per_mol_of_atoms": 0.99, "density_g_per_cm3": 7.52, "volume_Å3_per_atom": 13.33, "magnetic_order": "antiferromagnetic", "kind_of_order_is_decided_in_this_method": true, "net_moment_μB_per_formula_unit": 0.0, "dimensions_of_bonding": 3, "is_polar": false, "nearest_neighbours_Å": {"V–N": 2.04, "Nb–N": 2.14, "V–Ga": 2.72}, "neighbours": {"Nb1 and Nb2": "3 N at 2.14 to 2.18 Å, 3 Ga at 2.78 to 2.79 Å, 4 V at 2.91 to 3.06 Å and 5 Nb at 3.00 to 3.05 Å", "V": "3 N (2 at 2.04 and 1 at 2.08 Å), 3 Ga (1 at 2.72 and 2 at 2.73 Å), 1 V at 2.84 Å and 8 Nb at 2.91 to 3.06 Å", "Ga1 and Ga2": "2 V at 2.72 to 2.73 Å, 4 Nb at 2.78 to 2.79 Å and 6 Ga (2 at 2.79 and 4 at 3.19 Å) [anticuboctahedron]", "N1": "2 V at 2.08 Å and 4 Nb at 2.14 Å [NV₂Nb₄ octahedron]", "N2": "2 V at 2.04 Å and 4 Nb (2 at 2.14 and 2 at 2.18 Å) [NV₂Nb₄ octahedron, angles 87 to 94°]"}, "lowest_mixture_of_other_formulas": [{"formula": "Nb10Ga6N", "space_group": "P-31m", "share_of_atoms": 0.391, "formation_energy_eV_per_atom": -0.571, "structure_is_by_analogy": true}, {"formula": "VN", "space_group": "P-6m2", "share_of_atoms": 0.333, "formation_energy_eV_per_atom": -1.355, "structure_is_from": "the Materials Project"}, {"formula": "Nb5Ga13", "space_group": "Cmmm", "share_of_atoms": 0.155, "formation_energy_eV_per_atom": -0.363, "structure_is_from": "the Materials Project"}, {"formula": "NbN", "space_group": "P-62m", "share_of_atoms": 0.121, "formation_energy_eV_per_atom": -1.338, "structure_is_by_analogy": true}], "energy_above_that_mixture_meV_per_atom": 99}, "structure": {"cell": {"a": 9.155, "b": 5.281, "c": 13.577, "beta": 102.9}, "sites": [["Nb", "8f", 0.1136, 0.0839, 0.0919], ["Nb", "8f", 0.2194, 0.0838, 0.4081], ["V", "8f", 0.0556, 0.416, 0.9162], ["Ga", "4e", 0, 0.888, 0.25], ["Ga", "8f", 0.1523, 0.431, 0.2497], ["N", "4c", 0.25, 0.25, 0], ["N", "8f", 0.0803, 0.2591, 0.5001]], "relaxed_in": "r²SCAN", "before_relaxation": {"source": "a calculated one from the Open Quantum Materials Database", "space_group": "C2/c", "cell": {"a": 9.265, "b": 5.355, "c": 13.424, "beta": 103.28}, "sites": [["Nb", "8f", 0.1139, 0.0816, 0.0922], ["Nb", "8f", 0.2184, 0.0841, 0.4076], ["V", "8f", 0.0583, 0.4156, 0.9216], ["Ga", "4e", 0, 0.8799, 0.25], ["Ga", "8f", 0.1504, 0.4314, 0.2496], ["N", "4c", 0.25, 0.25, 0], ["N", "8f", 0.0797, 0.2606, 0.5]]}}, "notes_on_the_results": {"notes": ["Through its 3 N, each Nb shares edges with 2 Nb and 1 V, and corners with 5 Nb (Nb–N–Nb 90 to 180°) and 4 V. Through its 3 N, V shares edges with 2 Nb and 1 V, and corners with 8 Nb and 1 V (V–N–V 180°). That count leaves out Ga."]}, "run_times": {"relaxation_and_ground_state": ["The learned potential PET-OMat, first guess at the structure, which DFT may not use (24 atoms): 17 s on 4 vCPUs (Intel Xeon).", "r²SCAN single point, 19 runs: from 11 s (24 atoms, 36 k-points, spin-polarised) to 2.1 min (48 atoms, 160 k-points, spin-polarised) on 16 vCPUs, summing to 17 min.", "r²SCAN relaxation, 7 runs: from 38 s (24 atoms, 144 k-points, 6 steps) to 6.4 min (48 atoms, 72 k-points, spin-polarised, 7 steps) on 16 vCPUs (Intel Xeon), summing to 18 min.", "r²SCAN single point, 4 runs (spin-polarised, light settings): from 1.8 min (48 atoms, 60 k-points) to 6.1 min (24 atoms, 120 k-points) on 16 vCPUs (Intel Xeon), summing to 14 min.", "r²SCAN single point with band energies (48 atoms, 160 k-points, bands at 226 k-points, spin-polarised): 6.7 min on 16 vCPUs (Intel Xeon).", "Together these used 15 vCPU-hours."]}}